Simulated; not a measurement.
{"formula": "HgAsP", "space_group": "R3m", "property": "quasiparticle band gap", "method": {"name": "G₀W₀ from r²SCAN, without phonons or spin–orbit coupling, but for the values that name the coupling", "program": "dft", "known_error": "In our tests on 16 semiconductors with heavy atoms, none an oxide, G₀W₀ from r²SCAN missed the measured band gap by 0.2 eV on average without spin–orbit coupling, and by 0.13 with it."}, "notes": ["For the gap with spin–orbit coupling, each band edge is moved as the coupling moves it in r²SCAN.", "The DFT code gives the quasiparticle levels, and our own scripts extrapolate them in plane waves and k-points and interpolate them onto a denser mesh of k-points.", "Coordinates of k are in the reciprocal axes of the conventional cell."], "structure": {"cell": {"a": 3.413, "c": 22.104}, "sites": [["Hg", "3a", 0, 0, 0], ["As", "3a", 0, 0, 0.1948], ["P", "3a", 0, 0, 0.4689]], "relaxed_in": "r²SCAN+rVV10", "starting_structure": "a calculated one from the Alexandria database"}, "values": {"band_gap_eV": 1.08, "gap_type": "indirect", "valence_top_at": "Γ", "conduction_bottom_at": "near k = (0.33, 0, 1.16)", "least_direct_gap_eV": 1.99, "least_direct_gap_at": "zone-boundary point k = (0, 0.5, 1)", "numerical_error_eV": 0.06, "quasiparticle_weight_at_valence_top": 0.76, "quasiparticle_weight_at_conduction_bottom": 0.78, "gap_between_the_same_states_in_r²SCAN_eV": 0.61, "gap_between_the_same_states_with_bare_exchange_eV": 5.1, "band_gap_with_spin_orbit_eV": 1.04, "least_direct_gap_with_spin_orbit_eV": 1.92}, "ground_state": {"method": "r²SCAN+rVV10", "program": "dft", "energy_above_hull_meV_per_atom": 63, "band_gap_eV": 0.58, "band_gap_with_spin_orbit_eV": 0.54, "magnetic_order": "none"}, "notes_on_the_results": {"notes": ["G₀W₀ starts from r²SCAN without rVV10, whose gap on this structure is 0.61 eV.", "On 192 k-points, with the screening and the empty bands cut off at 100 eV, G₀W₀'s gap is an unconverged 0.96 eV. Extrapolating the mesh, from 72 and 192 points, changes that by +0.02 eV. Extrapolating the basis, by runs with harder PAW files and cutoffs of up to 400 eV on a coarser mesh, and by a remainder that is fitted to higher cutoffs in small cells, changes it by +0.10 eV. An edge lies between the mesh's points, where the correction is interpolated. The numerical error is about ±0.06 eV, mostly from the basis.", "The remaining notes are on the crystal's structure and ground state.", "The crystal's relaxation began in space group Cm with 3 atoms in the primitive cell, and ended within 0.03 Å of the higher symmetry of space group R3m."]}, "run_times": {"this_property": ["G₀W₀@r²SCAN quasiparticle energies with their ground state, 4 runs (3 atoms): from 7 s (12 k-points, 189 bands, 100 eV screening cutoff) to 28 s (12 k-points, 728 bands, 260 eV screening cutoff) on 4 vCPUs (AMD EPYC), summing to 68 s.", "G₀W₀@r²SCAN quasiparticle energies with their ground state, 2 runs (3 atoms): 22 s (192 k-points, 189 bands, 100 eV screening cutoff) and 76 s (12 k-points, 1,370 bands, 400 eV screening cutoff) on 16 vCPUs.", "r²SCAN+rVV10 single point with band energies, 2 runs (3 atoms, 288 k-points): 3 s (bands at 2 k-points) and 7 s (bands at 60 k-points) on 4 vCPUs.", "r²SCAN single point, 2 runs (3 atoms): 11 s (147 k-points) and 16 s (540 k-points) on 4 vCPUs.", "r²SCAN single point with band energies, 4 runs (3 atoms, 288 k-points): from 5 s (bands at 80 k-points) to 12 s (bands at 418 k-points) on 4 vCPUs, summing to 31 s.", "r²SCAN+SOC single point with band energies (3 atoms, 192 k-points, with a search for the band edges over many further k-points): 20 s on 4 vCPUs (AMD EPYC 7R13).", "Together these used 37 vCPU-minutes."]}}